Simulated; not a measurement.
{"material": "Pa-3 PdAs₂(111) on I4/mmm La₂BiO₂(101)", "family": "joints between two conductors", "design": {"substrate": "La2BiO2", "film": "PdAs2", "fit": 1}, "method": "One abrupt interface between two stoichiometric slabs in vacuum, at 0 K, with the film strained to the substrate. Each crystal was relaxed beforehand in r²SCAN+rVV10 in VASP. The learned potential PET-MAD ranked its faces and endings, and with D3 chose the arrangement, and but for a ferromagnet set the film's thinning and inner displacements and each slab's far face, which DFT holds as they are. r²SCAN+rVV10 in our DFT code (PAW, 480 eV, dipole correction) relaxed up to 6 Å on each side of the interface, and the same atoms of each slab alone, for up to three pairs of endings. The values are those of the pair with the highest work of separation less what its two cuts cost in the potential.", "check_against_measurements": {"summary": "The works were compared with published values for 30 pairs. The 6 pairs of solid elements, whose values rest on estimated surface energies, were 0.27 J/m² off (root mean square), but the 24 of a metal on a carbide, nitride or boride, mostly measured as liquid drops and then raised by 28% (the median by which the solid metals' calculated surface energies exceed their liquids' measured surface tensions), were 1.3 J/m² too high on average, and their differences hardly beat predicting none (1.15 against 1.26 J/m²). The work functions of 41 faces, nearly all of elements, were 0.31 eV off, and 0.11 eV too low on average. Works between other compounds, and the distance, are unchecked. About a fifth of the library was added after this comparison: most of its magnets, ordered alloys and semimetals, every crystal of over 24 atoms, and those with Pr, Nd or a noble gas.", "properties": {"work of separation": {"bar": "missed, with an error in a change of 1.18 J/m², against a bar of 0.45 and 1.44 for predicting no change", "least_change_taken_as_resolved": "1.45 J/m²"}, "contact potential": {"bar": "missed, with an error in a change of 0.41 eV, against a bar of 0.30 and 0.82 for predicting no change", "least_change_taken_as_resolved": "0.45 eV"}}}, "known_limit": "Where a line on other endings gives only their values, their warnings weren't printed. Such an ending may have a field, charge in its bands, next to no gap or rearranged atoms, as about half of those in a test of junctions did.", "warnings": ["Nothing tests whether the two crystals would react, or whether this interface could be grown. Other faces, endings or oxygen contents can give very different values."], "substrate": {"formula": "La2BiO2", "space_group": "I4/mmm", "lattice_lengths_A": [4.058, 4.058, 14.129], "face": "(101)", "cells_in_the_ending": 1, "outer_planes_before_relaxing": "O, La at 0.3 Å, La at 1.6 Å, O at 2.0 Å", "bare_work_function_eV": 1.89}, "film": {"formula": "PdAs2", "space_group": "Pa-3", "lattice_lengths_A": [6.01, 6.01, 6.01], "face": "(111)", "cells_in_the_ending": 1, "outer_planes_before_relaxing": "As, Pd₄ at 0.5 Å, As at 1.0 Å, As₃ at 1.9 Å", "bare_work_function_eV": 4.47}, "fit": "2 cells of PdAs₂(111) on 4 of La₂BiO₂(101), with [10-1] along [010], in 119.3 Å² and 156 atoms; the film is strained by −0.1% and −4.5% in the plane and +2.5% along its normal", "values": {"work_of_separation_J_per_m2": 1.43, "shortest_distance_across_A": 2.18, "contact_potential_eV": 2.58}, "standard_errors": {}, "definitions": {"work_of_separation_J_per_m2": "The energy to part the interface into two relaxed slabs, with the film still strained.", "shortest_distance_across_A": "The shortest distance between an atom of the substrate and one of the film.", "contact_potential_eV": "The film's work function less the substrate's, on the bare faces that join."}, "search": ["the learned potential PET-MAD, with D3's dispersion, relaxed 96 placings of 6 pairs of endings, and has a work of separation of 1.47 J/m² for this one", "La₂BiO₂ ends, before relaxing and in one cell of its face, in O, La at 0.3 Å, La at 1.6 Å, O at 2.0 Å", "PdAs₂ ends, before relaxing and in one cell of its face, in As, Pd₄ at 0.5 Å, As at 1.0 Å, As₃ at 1.9 Å"], "other_endings": ["in the same DFT with La₂BiO₂ ending in Bi, O at 1.0 Å, La at 1.3 Å, La at 2.6 Å, which ranks 0.08 J/m² behind: contact potential +1.06 eV and work of separation 1.34 J/m²", "in the same DFT with PdAs₂ ending in As₃, As at 0.8 Å, Pd₄ at 1.3 Å, As at 1.9 Å, which ranks 0.24 J/m² behind: contact potential +3.05 eV and work of separation 1.24 J/m²"], "bonding": "shortest distance across 2.18 Å (Pd–O, the film's atom first); contacts within 1.17 times their covalent radii and 0.7 Å of both atoms' shortest: Pd–O 3.4 per nm² at 2.18–2.26 Å, As–La 5.9 per nm² at 3.13–3.77 Å, Pd–La 3.4 per nm² at 3.19–3.33 Å", "structure": {"cell_A": [[-8.116, 0.0, 0.0], [0.0, -14.7, 0.0], [0.0, 0.0, 38.4]], "symbols": "Bi O La La O Bi O La La O Bi O La La O Bi O La La O Bi O La La O Bi O La La O Bi O La La O Bi O La La O Bi O La La O Bi O La La O Bi O La La O Bi O La La O As As As As As As As Pd Pd Pd Pd As As As As As As As As Pd Pd Pd Pd As As As As As As As As Pd Pd Pd Pd As As As As As As As As Pd Pd Pd Pd As As As As As As As As Pd Pd Pd Pd As As As As As As As As Pd Pd Pd Pd As As As As As As As As Pd Pd Pd Pd As As As As As As As As Pd Pd Pd Pd As", "substrate_atoms": 60, "positions_from_the_learned_potential_A": [[-6.09, -4.33, 6.88], [-4.06, -0.76, 7.0], [-4.06, -7.08, 7.19], [-4.06, -2.33, 8.68], [-6.09, -1.14, 9.04], [-6.09, -5.13, 9.79], [-4.06, -1.7, 11.02], [-6.09, -0.55, 11.3], [-4.07, -3.46, 12.56], [-6.09, -2.3, 12.95], [-6.3, -6.25, 13.89], [-4.09, -2.89, 14.84], [-6.07, -1.75, 15.25], [-4.12, -4.69, 16.35], [-6.1, -3.61, 16.68], [-2.03, -4.33, 6.88], [-8.11, -0.76, 7.0], [-8.11, -7.08, 7.19], [-8.12, -2.33, 8.68], [-2.03, -1.14, 9.04], [-2.03, -5.13, 9.79], [-8.11, -1.7, 11.02], [-2.03, -0.55, 11.3], [-8.11, -3.44, 12.61], [-2.04, -2.3, 12.9], [-1.79, -6.29, 14.0], [-8.11, -2.84, 14.93], [-2.05, -1.74, 15.21], [-0.07, -4.62, 16.58], [-2.1, -3.58, 16.66], [-4.06, -11.68, 6.88], [-2.03, -8.11, 7.0], [-2.03, -14.43, 7.19], [-2.03, -9.68, 8.68], [-4.06, -8.49, 9.04], [-4.06, -12.48, 9.79], [-2.03, -9.05, 11.02], [-4.06, -7.9, 11.3], [-2.02, -10.78, 12.62], [-4.03, -9.59, 12.98], [-4.24, -13.61, 13.89], [-2.02, -10.23, 14.91], [-4.04, -9.06, 15.31], [-1.94, -12.04, 16.45], [-3.94, -10.9, 16.77], [-0.0, -11.68, 6.88], [-6.09, -8.11, 7.0], [-6.09, -14.43, 7.19], [-6.09, -9.68, 8.68], [-8.11, -8.49, 9.04], [-8.11, -12.48, 9.79], [-6.09, -9.05, 11.02], [-8.12, -7.9, 11.3], [-6.06, -10.77, 12.6], [-8.1, -9.67, 12.94], [-7.85, -13.65, 14.01], [-6.01, -10.19, 14.9], [-8.09, -9.09, 15.29], [-5.97, -11.97, 16.41], [-8.05, -10.93, 16.74], [-4.25, -12.4, 31.51], [-4.43, -2.9, 31.46], [-8.11, -0.59, 31.52], [-1.92, -12.02, 30.58], [-5.88, -1.08, 30.55], [-0.75, -2.79, 30.58], [-6.85, -12.59, 30.16], [-2.83, -10.21, 29.08], [-6.97, -10.23, 29.34], [-0.73, -13.95, 29.39], [-4.83, -13.8, 29.34], [-2.82, -0.45, 28.78], [-7.84, -0.96, 27.89], [-3.92, -12.04, 27.88], [-0.77, -10.34, 27.83], [-5.88, -14.51, 27.12], [-5.87, -10.86, 27.12], [-0.76, -12.66, 27.18], [-2.82, -0.4, 26.3], [-6.88, -12.69, 25.74], [-2.82, -12.69, 25.74], [-4.85, -1.66, 25.74], [-0.79, -1.66, 25.74], [-2.82, -10.28, 25.17], [-7.83, -10.83, 24.37], [-7.95, -14.5, 24.37], [-4.85, -12.76, 24.33], [-1.83, -2.34, 23.53], [-1.77, -13.36, 23.54], [-4.81, -0.36, 23.6], [-2.86, -10.23, 22.75], [-2.79, -0.47, 22.17], [-6.86, -0.47, 22.23], [-4.9, -11.49, 22.17], [-0.83, -11.49, 22.18], [-6.94, -12.76, 21.61], [-3.79, -13.27, 20.77], [-3.81, -2.28, 20.75], [-0.76, -0.62, 20.78], [-1.93, -12.01, 19.86], [-5.83, -1.11, 20.07], [-0.57, -2.9, 19.92], [-7.01, -12.76, 19.2], [-3.04, -10.06, 18.64], [-7.1, -10.22, 18.66], [-0.94, -13.99, 18.71], [-4.94, -14.02, 18.7], [-2.98, -0.44, 17.85], [-0.2, -5.05, 31.51], [-0.37, -10.25, 31.46], [-4.06, -7.94, 31.52], [-5.98, -4.67, 30.58], [-1.82, -8.43, 30.55], [-4.81, -10.14, 30.58], [-2.79, -5.24, 30.16], [-6.89, -2.86, 29.08], [-2.91, -2.88, 29.34], [-4.79, -6.6, 29.39], [-0.77, -6.45, 29.34], [-6.88, -7.8, 28.78], [-3.78, -8.31, 27.89], [-7.98, -4.69, 27.88], [-4.83, -2.99, 27.83], [-1.82, -7.16, 27.12], [-1.81, -3.51, 27.12], [-4.82, -5.31, 27.18], [-6.88, -7.75, 26.3], [-2.82, -5.34, 25.74], [-6.87, -5.34, 25.74], [-0.79, -9.02, 25.74], [-4.85, -9.01, 25.74], [-6.88, -2.93, 25.17], [-3.77, -3.48, 24.37], [-3.89, -7.15, 24.37], [-0.79, -5.41, 24.33], [-5.92, -9.66, 23.56], [-5.81, -5.98, 23.54], [-0.81, -7.71, 23.61], [-6.81, -2.89, 22.75], [-6.91, -7.79, 22.22], [-2.84, -7.83, 22.2], [-0.72, -4.15, 22.15], [-4.78, -4.16, 22.15], [-2.75, -5.42, 21.56], [-7.74, -5.94, 20.74], [-8.0, -9.6, 20.89], [-4.88, -7.92, 20.82], [-5.73, -4.86, 19.89], [-1.85, -8.51, 19.98], [-5.06, -10.19, 20.0], [-2.63, -5.44, 19.12], [-6.58, -2.87, 18.68], [-2.73, -2.88, 18.65], [-4.7, -6.73, 18.65], [-0.62, -6.8, 18.66], [-6.66, -7.84, 17.75]], "relaxed_positions_A": [[-6.09, -4.33, 6.88], [-4.06, -0.76, 7.0], [-4.06, -7.08, 7.19], [-4.06, -2.33, 8.68], [-6.09, -1.14, 9.04], [-6.09, -5.13, 9.79], [-4.06, -1.7, 11.02], [-6.09, -0.55, 11.3], [-4.08, -3.46, 12.54], [-6.11, -2.3, 12.95], [-6.11, -6.26, 13.89], [-4.11, -2.87, 14.87], [-6.12, -1.74, 15.22], [-4.16, -4.66, 16.38], [-6.15, -3.58, 16.69], [-2.03, -4.33, 6.88], [-8.11, -0.76, 7.0], [-8.11, -7.08, 7.19], [-8.12, -2.33, 8.68], [-2.03, -1.14, 9.04], [-2.03, -5.13, 9.79], [-8.11, -1.7, 11.02], [-2.03, -0.55, 11.3], [-8.13, -3.46, 12.56], [-2.05, -2.33, 12.92], [-2.07, -6.3, 13.97], [-8.14, -2.87, 14.91], [-2.07, -1.75, 15.22], [-0.08, -4.67, 16.48], [-2.11, -3.6, 16.69], [-4.06, -11.68, 6.88], [-2.03, -8.11, 7.0], [-2.03, -14.43, 7.19], [-2.03, -9.68, 8.68], [-4.06, -8.49, 9.04], [-4.06, -12.48, 9.79], [-2.03, -9.05, 11.02], [-4.06, -7.9, 11.3], [-2.01, -10.79, 12.58], [-4.04, -9.64, 12.97], [-4.03, -13.61, 13.85], [-1.99, -10.24, 14.92], [-4.02, -9.12, 15.28], [-1.95, -12.07, 16.44], [-3.96, -10.97, 16.76], [-0.0, -11.68, 6.88], [-6.09, -8.11, 7.0], [-6.09, -14.43, 7.19], [-6.09, -9.68, 8.68], [-8.11, -8.49, 9.04], [-8.11, -12.48, 9.79], [-6.09, -9.05, 11.02], [-8.12, -7.9, 11.3], [-6.06, -10.8, 12.55], [-8.09, -9.66, 12.95], [-8.09, -13.64, 13.94], [-6.02, -10.25, 14.88], [-8.07, -9.13, 15.28], [-5.97, -12.05, 16.35], [-8.02, -10.97, 16.74], [-4.27, -12.46, 31.55], [-4.44, -2.96, 31.49], [-8.12, -0.65, 31.55], [-1.93, -12.08, 30.62], [-5.89, -1.14, 30.58], [-0.76, -2.85, 30.61], [-6.86, -12.65, 30.2], [-2.84, -10.27, 29.12], [-6.98, -10.29, 29.37], [-0.74, -14.01, 29.42], [-4.84, -13.86, 29.38], [-2.83, -0.5, 28.82], [-7.85, -1.01, 27.92], [-3.94, -12.1, 27.91], [-0.78, -10.4, 27.86], [-5.89, -14.56, 27.16], [-5.88, -10.92, 27.16], [-0.78, -12.72, 27.22], [-2.83, -0.46, 26.34], [-6.89, -12.75, 25.77], [-2.83, -12.75, 25.77], [-4.86, -1.72, 25.77], [-0.8, -1.72, 25.77], [-2.83, -10.33, 25.21], [-7.84, -10.89, 24.4], [-7.96, -14.56, 24.41], [-4.86, -12.82, 24.36], [-1.84, -2.4, 23.58], [-1.78, -13.43, 23.59], [-4.83, -0.42, 23.65], [-2.86, -10.31, 22.79], [-2.81, -0.55, 22.23], [-6.87, -0.54, 22.25], [-4.91, -11.54, 22.21], [-0.83, -11.56, 22.21], [-6.93, -12.83, 21.64], [-3.76, -13.34, 20.82], [-3.86, -2.33, 20.79], [-0.8, -0.7, 20.82], [-1.9, -12.1, 19.9], [-5.86, -1.18, 20.05], [-0.61, -2.97, 19.99], [-6.96, -12.8, 19.23], [-3.06, -10.23, 18.68], [-7.07, -10.3, 18.68], [-0.88, -14.04, 18.77], [-4.9, -14.07, 18.77], [-2.91, -0.46, 17.95], [-0.21, -5.11, 31.55], [-0.38, -10.31, 31.49], [-4.07, -8.0, 31.55], [-5.99, -4.73, 30.62], [-1.84, -8.49, 30.58], [-4.82, -10.2, 30.61], [-2.81, -5.3, 30.2], [-6.9, -2.92, 29.12], [-2.92, -2.94, 29.37], [-4.8, -6.66, 29.42], [-0.78, -6.51, 29.38], [-6.89, -7.86, 28.82], [-3.79, -8.36, 27.92], [-7.99, -4.75, 27.91], [-4.84, -3.05, 27.86], [-1.83, -7.21, 27.16], [-1.82, -3.57, 27.16], [-4.83, -5.37, 27.22], [-6.89, -7.81, 26.34], [-2.83, -5.4, 25.77], [-6.89, -5.4, 25.77], [-0.8, -9.07, 25.77], [-4.86, -9.07, 25.77], [-6.89, -2.98, 25.21], [-3.78, -3.54, 24.4], [-3.9, -7.2, 24.41], [-0.8, -5.47, 24.36], [-5.94, -9.72, 23.61], [-5.83, -6.06, 23.58], [-0.83, -7.76, 23.67], [-6.83, -2.95, 22.78], [-6.93, -7.87, 22.26], [-2.84, -7.91, 22.23], [-0.75, -4.21, 22.18], [-4.8, -4.22, 22.2], [-2.78, -5.49, 21.59], [-7.79, -6.04, 20.78], [-8.04, -9.65, 20.9], [-4.92, -8.01, 20.87], [-5.8, -4.88, 19.98], [-1.91, -8.62, 19.98], [-5.08, -10.27, 20.05], [-2.71, -5.45, 19.17], [-6.69, -2.98, 18.72], [-2.77, -2.94, 18.7], [-4.79, -6.73, 18.77], [-0.72, -6.84, 18.72], [-6.75, -7.86, 17.86]], "largest_force_eV_per_A": 0.046}, "run_times": ["structure search with the learned potential PET-MAD and D3 (156 atoms): 464 s on 16 vCPUs (AMD EPYC).", "r²SCAN+rVV10 relaxation of a slab in our DFT code, 7 runs (60 to 156 atoms): 125 to 3,334 s each on 16 vCPUs (AMD EPYC, Intel Xeon).", "r²SCAN+rVV10 single point of a slab in our DFT code, 7 runs (60 to 156 atoms): 40 to 1,181 s each on 16 vCPUs (AMD EPYC)."]}